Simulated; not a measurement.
{"formula": "Rb2ZrAt6", "space_group": "Fm-3m", "property": "refractive index and optical absorption", "method": {"name": "r²SCAN+rVV10 by independent particles, moved to HSE06's gap, without excitons, local fields, phonons or spin–orbit coupling", "program": "dft", "known_error": "In our tests on 54 crystals with direct gaps over 1.2 eV, it missed the refractive index measured below the gap by 3% on average, while Abbe numbers were about a quarter too high, and absorption near the edge was often only half the measured."}, "notes": ["If p, d or f levels of At form a band edge, spin–orbit coupling mixes them, which can brighten a weak or forbidden transition, though not one that parity forbids.", "The onsets share the error of HSE06's gap. We have no test against measurement on compounds of Po or At, and in our tests on 56 of Tl, Pb or Bi, HSE06 without spin–orbit coupling missed the measured gap by 0.5 eV on average, and was usually too wide.", "The remaining notes are on the crystal's structure and ground state.", "Nearly all the compounds of At from which the hull is built are copies of like elements' compounds, so a missing competing phase is likelier than usual.", "Spin–orbit coupling, left out unless a result names it, is strong in At. In our r²SCAN tests it raised four astatides' formation energies by 0.2 eV per At atom, lowered KAtF₄'s by as much, and narrowed the astatides' gaps by up to 0.9 eV.", "The gap in r²SCAN+rVV10 is typically 20 to 30% too narrow, by our tests.", "With spin–orbit coupling a gap in r²SCAN+rVV10 is usually too narrow, so it needn't be nearer the real one than the gap without."], "caution": "Some of these results are doubtful; see the notes after them.", "structure": {"cell": {"a": 11.788}, "sites": [["Rb", "8c", 0.25, 0.25, 0.25], ["Zr", "4a", 0, 0, 0], ["At", "24e", 0.2508, 0, 0]], "relaxed_in": "r²SCAN+rVV10", "starting_structure": "a guess, made by putting other elements into another crystal's structure, with its cell estimated from like compounds, by learned potentials and a fit to DFT's volumes"}, "values": {"refractive_index_at_long_wavelengths": 2.32, "electronic_permittivity": 5.39, "refractive_index_at_589_nm": 2.79, "abbe_number": null, "onset_of_direct_absorption_at_1_per_μm_eV": 2.21, "onset_above_band_gap_eV": 0.12, "onset_of_direct_absorption_at_10_per_μm_eV": 2.47, "direct_absorption_at_589_nm_per_μm": 0.079, "efficiency_of_an_ideal_solar_cell_0.5_μm_thick_by_direct_absorption_percent": 17.5}, "ground_state": {"method": "r²SCAN+rVV10", "program": "dft", "energy_above_hull_meV_per_atom": 0, "magnetic_order": "none"}, "notes_on_the_results": {"notes": ["Every transition is moved up by 0.52 eV, which makes the least direct gap 2.10 eV, as in HSE06. That is also its band gap, to within 0.02 eV.", "The transition across r²SCAN+rVV10's least direct gap, at Γ, is forbidden or nearly so: its Kane energy 2|p|²/m is under 0.01 eV. The first transition at that point whose mean Kane energy is 1 eV or more lies 0.29 eV higher.", "Up to 9 eV, the mean ε₂, smoothed by 0.1 eV, has peaks of 9.7 at 2.7 eV, 4.5 at 4.6 eV and 6.9 at 6.9 eV.", "Light of 589 nm lies above the direct gap, so the index there is the real part of a complex one, which we haven't tested and which can change fast with the wavelength. The index rises by 1.1343 from 656 to 486 nm, for an Abbe number of 1.6, which doesn't count, since the crystal absorbs at or near those wavelengths.", "Sunlight (AM1.5G) offers 12.8 mA/cm² above the band gap of 2.09 eV, of which a film 500 nm thick on a mirror, with no reflection at its front, absorbs 10.7. With only the radiative loss of a perfect absorber with that gap, a film's efficiency would be 17.5%.", "Spin–orbit coupling, which is left out, narrows the least direct gap by 0.60 eV, and may move the onsets by as much. The absorption at 589 nm could then be much stronger. A solar cell's efficiency could be far from this one."]}, "run_times": {"this_property": ["HSE06 single point with band energies (9 atoms, 3×3×3 k-mesh, bands at 3 k-points): 38 s on 16 vCPUs (Intel Xeon).", "r²SCAN+rVV10 single point with independent-particle optics, 2 runs (9 atoms, 4×4×4 k-mesh): 46 s (1 k-point for the optics, 27 empty bands) and 5.2 min (73 empty bands, k·p interpolation between the k-points) on 4 vCPUs (Intel Xeon).", "Together these used 34 vCPU-minutes."]}}